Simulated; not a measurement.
{"material": "amorphous HfO₂", "defect": "Br in place of O", "method": "These results are calculated by density functional theory, in the hybrid HSE06 unless a key names another functional. The film is modelled by 6 periodic cells, with no surface, which were chosen from 12 for a low energy and a wide gap. First the learned potential PET-MAD-S 1.6 quenched them from the melt at about 70 K/ps, with springs to keep hot anions from pairing. r²SCAN then aged each by keeping whichever of over 100 local disturbances lowered it, and r²SCAN+rVV10 relaxed it to zero stress. Plain r²SCAN then relaxed its atoms once more. Each site is a random O atom of a cell. The film only relaxes about the defect, and isn't melted or annealed with it, so an impurity that was there during growth may be bonded otherwise. Our plane-wave PAW DFT code relaxed each charge at fixed volume and spin, first in r²SCAN (500 eV) from distorted starts and from the neighbouring charges' structures, and then in HSE06 (450 eV) from the best of those, at Γ. Spin–orbit coupling and zero-point motion are left out. Charged cells have Kumagai and Oba's correction, and vertical levels that of Gake et al., both in our own code, with the film's dielectric constants from perturbation theory in r²SCAN, at Γ in one to three of its cells.", "known_error": "In our tests, mostly on vacancies, H and main-group guests in oxides and nitrides, a site's thermodynamic level in HSE06 moved by 0.05 eV in VASP at the same structures (root mean square), by 0.2 in a cell four times as large, and by 0.2 with 60% more starts, which moved a mean of six sites by 0.1. Most hardly moved, and a few by 1 eV or more. Those starts moved HSE06's vertical levels by 0.4 eV, and formation energies in both HSE06 and r²SCAN by 0.2, apart from two sites in Si₃N₄. Where we compared them, HSE06's gaps of such cells lay from about 1.5 eV under measured ones (SiO₂ and AlN) to about 1 over (Nb₂O₅), so whether a level near an edge is in a real film's gap isn't settled.", "check_against_measurements": "In HSE06, eleven vertical levels in amorphous oxides were 0.9 eV from measured absorption, photoemission and detrapping energies (root mean square), which misses our bar of 0.6, though an absorption also has the attraction that these leave out. The error in a change was 1.2 eV, against 2.1 for predicting none. HSE06's thermodynamic levels in two silicate glasses failed against redox potentials in melts: under 80% of pairs were in order, and changes were worse than predicting none. A melt compensates each charge and these cells don't, and the errors follow the defect's charge, by about 1 eV for each unit.", "definitions": "A level is the Fermi level at which two relaxed charges are equal in energy, whatever barrier lies between them. A vertical level keeps the atoms of its first charge, and has no attraction between electron and hole. Each method's edges are its own highest filled and lowest empty levels of the same cell with nothing added. They can be tail states, and they and the film's own traps can lie on the miscoordinated atoms that a fast quench leaves. U is the level at which a charge gains an electron less that at which it loses one. It is given only at sites where every carrier is on or beside the defect, so its mean needn't be the difference of the mean levels. A carrier counts as spread if under about half of it lies in a sphere of 15 atoms' volume. So small a cell can't hold a shallow, hydrogen-like state. A state with no unpaired electron is spin-restricted. Each method has its own state of each charge, which is the lowest that it found, except that one with a spread carrier has to be 0.7 eV lower to count, and one with a carrier trapped elsewhere 0.5 eV. Charges that weren't tried can be lower, as the film itself can trap further carriers. A bond is any contact within 0.45 Å of the covalent radii's sum that no third atom bridges at over 80°. Formation energies have the Fermi level at the method's own valence edge, and exchange atoms with solid Br₂ and O₂ molecules. They leave out what the glass itself gained, where undoing the defect shows a gain. An atom's spin or share is that in its Voronoi cell.", "charges_tried": ["+1", "0", "−1"], "site": "5 of 6", "place_angstrom": [7.39, 10.06, 10.35], "bonds_of_the_O_that_was_there_in_r2scan": "Hf at 2.00, Hf at 2.09, Hf at 2.14 Å", "the_host_cells_atoms_by_number_of_bonds_in_r2scan": {"Hf": {"5": 1, "6": 17, "7": 16, "8": 1, "9": 1}, "O": {"2": 2, "3": 48, "4": 22}}, "structure_before_relaxing_made_from_the_r2scan_host": {"lattice_angstrom": [[11.121, 0.202, -0.323], [0.203, 11.042, -0.149], [-0.323, -0.149, 10.817]], "positions_angstrom": {"Hf1": [4.98, 5.27, 3.17], "Hf2": [10.66, 5.91, 9.07], "Hf3": [10.78, 9.32, 4.62], "Hf4": [8.72, 0.39, 9.89], "Hf5": [2.32, 7.56, 9.04], "Hf6": [1.1, 0.61, 3.82], "Hf7": [5.89, 2.84, 9.09], "Hf8": [9.4, 3.11, 7.99], "Hf9": [2.0, 3.44, 8.98], "Hf10": [10.93, 4.09, 4.29], "Hf11": [3.6, 10.79, 1.56], "Hf12": [7.27, 9.58, 3.83], "Hf13": [7.41, 6.51, 8.43], "Hf14": [3.95, 2.83, 0.96], "Hf15": [3.06, 3.45, 5.33], "Hf16": [5.07, 8.08, 0.46], "Hf17": [4.77, 7.04, 6.09], "Hf18": [9.9, 5.91, 1.85], "Hf19": [1.32, 6.04, 6.31], "Hf20": [1.15, 1.34, 0.29], "Hf21": [9.69, 2.65, 1.61], "Hf22": [2.74, 8.35, 3.7], "Hf23": [10.43, 8.99, 8.41], "Hf24": [6.66, 0.23, 1.15], "Hf25": [2.11, 5.66, 0.87], "Hf26": [8.87, 1.4, 5.24], "Hf27": [3.83, 10.67, 5.91], "Hf28": [0.79, 0.04, 7.75], "Hf29": [7.2, 9.42, 6.94], "Hf30": [5.41, 1.33, 4.02], "Hf31": [8.52, 8.48, 0.38], "Hf32": [6.93, 5.32, 0.62], "Hf33": [4.43, 10.72, 9.2], "Hf34": [6.43, 3.91, 5.71], "Hf35": [0.59, 8.79, 1.26], "Hf36": [8.18, 6.65, 5.09], "O37": [8.67, 4.35, 1.07], "O38": [10.14, 7.97, 1.64], "O39": [5.57, 1.1, 10.1], "O40": [9.6, 5.77, 3.84], "O41": [1.12, 7.64, 5.08], "O42": [0.56, 7.69, 10.29], "O43": [5.56, 6.47, 1.66], "O44": [5.19, 10.17, 0.38], "O45": [9.01, 8.42, 4.2], "O46": [1.25, 2.38, 4.8], "O47": [3.94, 3.25, 9.78], "O48": [5.96, 7.8, 7.59], "O49": [0.91, 9.47, 3.23], "O50": [6.46, 4.76, 9.46], "O51": [1.7, 5.43, 9.55], "O52": [2.92, 0.15, 7.9], "O53": [0.31, 6.98, 7.92], "O54": [10.58, -0.02, 9.11], "O55": [3.12, 10.57, 3.61], "O56": [3.07, 6.75, 7.3], "O57": [9.07, 7.45, 9.44], "O58": [3.5, 6.95, 0.02], "O59": [9.49, 2.67, 3.74], "O60": [3.82, 1.52, 5.39], "O61": [0.0, 3.83, 8.78], "O62": [4.81, 3.33, 3.99], "O63": [5.56, 10.47, 4.6], "O64": [1.73, 7.18, 2.15], "O65": [0.06, 5.55, 0.54], "O66": [4.97, 1.23, 2.02], "O67": [7.13, 9.21, 1.81], "O68": [4.55, 5.03, 5.66], "O69": [10.21, 1.58, 6.78], "O70": [8.44, 3.38, 6.28], "O71": [6.57, 8.01, 5.03], "O72": [6.51, 7.24, 10.26], "O73": [10.36, 2.31, -0.39], "O74": [5.53, 10.49, 7.42], "O75": [10.8, 5.14, 6.0], "O76": [7.87, 2.03, 8.84], "O77": [2.0, 3.34, 0.27], "O78": [7.16, 0.42, 3.14], "O79": [8.53, 7.67, 6.91], "O80": [1.75, 4.89, 4.66], "O81": [3.7, 8.69, 5.56], "O82": [8.36, -1.0, 8.35], "O83": [6.99, 5.67, 6.59], "O84": [2.42, 1.56, 2.18], "O85": [3.38, 4.58, 2.01], "O86": [4.05, 6.82, 4.01], "O87": [1.18, 1.61, 9.02], "O88": [6.84, 5.29, 4.09], "O89": [5.77, 3.83, 1.31], "O90": [3.92, 8.78, 2.04], "O91": [2.39, 3.99, 7.09], "O92": [8.87, 5.04, 8.53], "O93": [8.27, 1.39, 0.86], "O94": [10.12, 9.84, -0.04], "O95": [8.08, 10.58, 5.48], "O96": [11.11, 1.24, 1.8], "O97": [1.44, 9.28, 8.47], "O98": [1.82, 10.35, 0.72], "O99": [5.49, 3.0, 7.24], "O100": [10.67, 9.74, 6.53], "O101": [1.69, 10.79, 5.66], "O102": [6.91, 2.06, 5.01], "O103": [10.45, 11.26, 4.11], "O104": [3.31, 0.96, -0.1], "O105": [8.13, 6.72, 1.45], "O106": [3.96, 8.71, 9.39], "O107": [11.02, 4.19, 2.27], "Br108": [7.39, 10.06, 10.35]}}, "gap_in_hse06_ev": 5.72, "gap_in_r2scan_ev": 4.56, "levels": [{"charges": "+1/0", "above_valence_edge_in_hse06_ev": 4.6, "below_conduction_edge_in_hse06_ev": 1.12, "above_valence_edge_in_r2scan_ev": 3.7, "notes_on_hse06": ["Here a carrier lies mainly on the film's atoms beyond the defect's first neighbours at charge 0, in a trap that the film has anyway or that the defect made."]}, {"charges": "0/−1", "above_valence_edge_in_hse06_ev": 4.34, "below_conduction_edge_in_hse06_ev": 1.37, "above_valence_edge_in_r2scan_ev": 3.54, "notes_on_hse06": ["Here a carrier lies mainly on the film's atoms beyond the defect's first neighbours at charge 0 and −1, in a trap that the film has anyway or that the defect made."]}, {"charges": "+1/−1", "above_valence_edge_in_hse06_ev": 4.47, "below_conduction_edge_in_hse06_ev": 1.25, "above_valence_edge_in_r2scan_ev": 3.62, "notes_on_hse06": ["Here a carrier lies mainly on the film's atoms beyond the defect's first neighbours at charge −1, in a trap that the film has anyway or that the defect made."]}], "states_in_hse06": [{"charge": "+1", "unpaired_electrons": 0, "lowest_of_the_charges_tried_at_fermi_levels": "below 4.47 eV", "formation_energy_in_r2scan_ev": 2.7, "correction_included_in_hse06_ev": 0.24, "bonds_of_the_added_Br": "Hf at 2.67, Hf at 2.72, Hf at 2.75, Hf at 2.75, Hf at 2.88 Å", "unpaired_electrons_tried_in_either_method": [0], "starts": {"HSE06": 1, "r²SCAN": 11}, "largest_force_ev_per_angstrom": 0.022, "relaxed_positions_of_atoms_that_moved_over_0.15_angstrom": {"Hf4": [8.91, 0.5, 9.8], "Hf31": [8.57, 8.28, 0.5], "O54": [10.75, -0.1, 9.23], "O67": [7.29, 9.35, 1.71], "O72": [6.52, 7.07, 10.37], "O82": [8.6, -0.81, 8.16], "O93": [8.31, 1.26, 0.76], "O94": [9.9, 9.88, 0.07], "O105": [8.13, 6.64, 1.61], "Br108": [6.91, 9.69, 9.62]}}, {"charge": "0", "unpaired_electrons": 1, "carriers": "some trapped elsewhere in the film", "formation_energy_in_r2scan_ev": 6.39, "bonds_of_the_added_Br": "Hf at 2.72, Hf at 2.73, Hf at 2.75, Hf at 2.80, Hf at 3.11 Å", "atoms_with_most_spin": [{"atom": "Hf31", "spin": 0.19, "from_the_added_atom_angstrom": 2.8, "bonds": "O at 2.03, O at 2.04, O at 2.10, O at 2.15, O at 2.17, O at 2.24, Br at 2.80 Å"}, {"atom": "Hf18", "spin": 0.18, "from_the_added_atom_angstrom": 5.8, "bonds": "O at 2.04, O at 2.05, O at 2.06, O at 2.06, O at 2.09, O at 2.17 Å"}, {"atom": "Hf32", "spin": 0.14, "from_the_added_atom_angstrom": 4.9, "bonds": "O at 2.04, O at 2.06, O at 2.07, O at 2.09, O at 2.17, O at 2.19 Å"}], "other_minima": [{"uncorrected_energy_over_this_in_hse06_ev": 0.22, "unpaired_electrons": 1}, {"uncorrected_energy_over_this_in_hse06_ev": 0.4, "unpaired_electrons": 1}], "unpaired_electrons_tried_in_either_method": [1], "starts": {"HSE06": 4, "r²SCAN": 17}, "largest_force_ev_per_angstrom": 0.013, "relaxed_positions_of_atoms_that_moved_over_0.15_angstrom": {"Hf2": [10.69, 5.99, 9.28], "Hf4": [8.75, 0.98, 9.52], "Hf7": [5.97, 3.12, 9.21], "Hf8": [9.58, 3.58, 7.58], "Hf10": [10.84, 3.88, 4.39], "Hf12": [7.14, 9.5, 3.7], "Hf13": [7.49, 6.74, 8.31], "Hf14": [4.09, 2.82, 0.77], "Hf18": [9.99, 5.67, 1.86], "Hf20": [1.22, 1.41, 0.45], "Hf21": [9.63, 2.48, 1.7], "Hf23": [10.4, 8.87, 8.26], "Hf25": [2.27, 5.7, 0.85], "Hf26": [8.84, 1.28, 5.41], "Hf29": [7.21, 9.91, 6.86], "Hf31": [8.7, 8.19, 0.65], "Hf32": [7.07, 5.44, 0.64], "Hf36": [8.0, 6.5, 4.35], "O37": [8.66, 4.24, 1.18], "O38": [10.35, 7.67, 1.71], "O40": [9.8, 5.64, 3.94], "O45": [8.92, 8.36, 4.04], "O47": [3.89, 3.23, 9.59], "O48": [5.96, 7.8, 7.44], "O50": [6.6, 5.05, 9.39], "O54": [10.29, -0.21, 9.0], "O59": [9.45, 2.46, 3.76], "O61": [-0.05, 3.86, 9.12], "O62": [4.67, 3.29, 3.89], "O64": [1.89, 7.26, 2.08], "O65": [0.27, 5.45, 0.69], "O67": [7.22, 9.3, 1.65], "O68": [4.67, 5.07, 5.55], "O69": [10.31, 1.73, 6.78], "O70": [8.56, 3.46, 5.9], "O71": [6.38, 7.83, 4.6], "O72": [6.61, 7.25, 10.48], "O73": [10.44, 2.25, -0.27], "O74": [5.35, 10.57, 7.37], "O75": [10.93, 4.72, 6.22], "O76": [8.1, 2.75, 8.83], "O79": [8.51, 8.39, 7.32], "O82": [7.99, 0.46, 7.58], "O83": [7.3, 5.85, 6.25], "O85": [3.57, 4.55, 1.87], "O86": [3.84, 6.76, 4.02], "O87": [1.09, 1.54, 9.13], "O88": [6.8, 4.95, 3.8], "O89": [5.96, 3.73, 0.64], "O90": [4.09, 8.84, 2.12], "O92": [9.02, 5.41, 8.19], "O93": [8.27, 1.33, 0.63], "O94": [9.95, 9.78, 0.43], "O95": [8.16, 10.43, 5.17], "O99": [5.65, 3.25, 7.32], "O105": [8.07, 6.64, 2.14], "O107": [11.0, 3.94, 2.33], "Br108": [7.32, 9.81, 9.58]}}, {"charge": "−1", "unpaired_electrons": 0, "carriers": "some trapped elsewhere in the film", "lowest_of_the_charges_tried_at_fermi_levels": "above 4.47 eV", "formation_energy_in_r2scan_ev": 9.93, "correction_included_in_hse06_ev": -0.02, "bonds_of_the_added_Br": "Hf at 2.72, Hf at 2.74, Hf at 2.75, Hf at 2.86, Hf at 3.10 Å", "trapped_pairs": [{"what": "a pair of electrons", "mainly_on": [{"atom": "Hf18", "share": 0.17, "from_the_added_atom_angstrom": 5.8, "bonds": "O at 2.03, O at 2.05, O at 2.08, O at 2.09, O at 2.13, O at 2.19 Å"}, {"atom": "Hf31", "share": 0.15, "from_the_added_atom_angstrom": 2.9, "bonds": "O at 2.05, O at 2.05, O at 2.14, O at 2.15, O at 2.17, O at 2.24, Br at 2.86 Å"}, {"atom": "Hf32", "share": 0.14, "from_the_added_atom_angstrom": 4.9, "bonds": "O at 2.06, O at 2.07, O at 2.10, O at 2.12, O at 2.18, O at 2.21 Å"}]}], "other_minima": [{"uncorrected_energy_over_this_in_hse06_ev": 0.73, "unpaired_electrons": 0, "carriers": "on or beside the defect"}, {"uncorrected_energy_over_this_in_hse06_ev": 0.75, "unpaired_electrons": 2}], "unpaired_electrons_tried_in_either_method": [0, 2], "starts": {"HSE06": 3, "r²SCAN": 30}, "largest_force_ev_per_angstrom": 0.035, "relaxed_positions_of_atoms_that_moved_over_0.15_angstrom": {"Hf2": [10.6, 6.02, 9.4], "Hf4": [8.76, 1.0, 9.5], "Hf7": [5.97, 3.14, 9.18], "Hf8": [9.58, 3.65, 7.56], "Hf10": [10.89, 3.89, 4.35], "Hf12": [7.18, 9.48, 3.68], "Hf13": [7.48, 6.77, 8.29], "Hf14": [4.15, 2.81, 0.69], "Hf18": [9.97, 5.66, 1.81], "Hf20": [1.22, 1.42, 0.49], "Hf21": [9.62, 2.46, 1.73], "Hf23": [10.39, 8.86, 8.21], "Hf25": [2.32, 5.69, 0.87], "Hf26": [8.86, 1.28, 5.44], "Hf29": [7.18, 9.94, 6.81], "Hf31": [8.72, 8.14, 0.61], "Hf32": [7.14, 5.46, 0.6], "Hf36": [8.02, 6.49, 4.32], "O37": [8.6, 4.18, 1.29], "O38": [10.37, 7.67, 1.73], "O40": [9.81, 5.64, 3.94], "O45": [8.94, 8.36, 4.02], "O47": [3.87, 3.25, 9.55], "O48": [5.95, 7.87, 7.43], "O50": [6.57, 5.07, 9.32], "O54": [10.27, -0.22, 8.98], "O57": [9.15, 7.63, 9.45], "O59": [9.47, 2.48, 3.8], "O61": [-0.1, 3.9, 9.17], "O63": [5.67, 10.47, 4.78], "O64": [1.93, 7.26, 2.09], "O65": [0.35, 5.42, 0.76], "O67": [7.22, 9.28, 1.63], "O69": [10.32, 1.76, 6.8], "O70": [8.5, 3.48, 5.93], "O71": [6.39, 7.84, 4.58], "O72": [6.61, 7.27, 10.43], "O73": [10.44, 2.24, -0.24], "O74": [5.35, 10.62, 7.39], "O75": [10.93, 4.71, 6.22], "O76": [8.09, 2.77, 8.83], "O78": [7.03, 0.41, 3.06], "O79": [8.49, 8.43, 7.24], "O82": [7.99, 0.49, 7.53], "O83": [7.19, 5.87, 6.24], "O85": [3.63, 4.5, 1.86], "O86": [3.89, 6.77, 4.0], "O87": [1.07, 1.55, 9.15], "O88": [6.8, 4.95, 3.8], "O89": [5.99, 3.74, 0.56], "O90": [4.12, 8.84, 2.13], "O92": [9.01, 5.48, 8.14], "O93": [8.27, 1.32, 0.61], "O94": [9.95, 9.77, 0.45], "O95": [8.21, 10.43, 5.14], "O96": [11.11, 1.11, 1.88], "O99": [5.61, 3.22, 7.29], "O105": [8.05, 6.66, 2.16], "O107": [11.0, 3.91, 2.31], "Br108": [7.32, 9.86, 9.55]}}]}